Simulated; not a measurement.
{"fragment": "Co(CO)3(NO)", "formula": "CoC3NO4", "face": "CoSi₂(110)", "about": "Part of a network of reactions for the thermal atomic layer deposition of CoSi2 on itself. The slab was cut from the crystal at rev-vdW-DF2's lattice (a = 5.349 Å), and is 7.6 Å thick, with its lowest 60% of atoms held and Co and Si outermost. In rev-vdW-DF2 its surface energy is 16% above that of the lowest face that was tried, (111), at chemical potentials midway between those of the film's equilibria with its two neighbouring solids. In rev-vdW-DF2's tests of this slab with Cl, CO and an adatom, a finer k-mesh than the energies' moved an energy of adsorption by up to 0.03 eV (1.8%), a wider cell (where the site was the same) by 0.02 eV (1.3%), and more held layers by 0.03 eV (1.8%), where the percentages are of those energies' mean size.", "method": "Plane-wave PAW DFT. rev-vdW-DF2 made the structures and vibrations, from starts that learned potentials proposed, and r²SCAN+rVV10, optB88-vdW and RPBE are single points on those structures. optB88-vdW is close kin to rev-vdW-DF2, so their agreement shows little, and RPBE has no dispersion, so it binds large fragments too weakly. A star marks what is adsorbed. Each fragment is alone in its cell on a clean face, where a film that grows is crowded and rough. Energies are electronic, with no zero-point energy unless they say so. The slab is Co30Si60, with its lowest 54 atoms held, in a cell of 1.21 nm² by 25 Å, with a dipole correction. Its k-mesh is 2×2 shifted for structures and 3×3 shifted for energies, which are extrapolated from a Gaussian smearing of 0.2 eV. Each energy had a search for lower electronic states. rev-vdW-DF2's also tested for a magnet, and the other methods have spin only where it found one. Free molecules and solids were relaxed in rev-vdW-DF2 too, in cells and meshes of their own, and each method has one cutoff for them and the slab. Atoms count as bonded within 1.22 times the sum of their covalent radii plus 0.1 Å, and hollows of different stacking aren't told apart. Wavenumbers are with the slab held still, so by the reduced mass the stretch of a bond to one of its atoms is too low, by up to about half where that atom is much the lighter.", "search": "The learned potential PET-MAD relaxed 112 starts, which were made by bringing the free molecule down onto the face, and as that could put its centre on the slab, 72 more that were docked. It then tried 96 changes to the lowest. Another learned potential relaxed 144 more starts. DFT relaxed 5 of the proposed structures. Its state came from none of those searches' starts, but from a second search or a saddle's descent.", "known_errors": ["Against 9 binding energies of H, O and small molecules on Ru, Rh and Ir, derived from measurements, the mean absolute error was 0.33 eV (29% of the mean size) in rev-vdW-DF2, 0.49 (43%) in r²SCAN+rVV10, 0.33 (29%) in optB88-vdW and 0.29 (25%) in RPBE. In rev-vdW-DF2, all of them were too strong. RPBE's error is mostly that of NH₃ and two alkanes, which it binds too weakly or not at all. In rev-vdW-DF2, 7 differences between them of over 0.2 eV (0.61 on average) were 25% off, and 100% had the right sign. So rev-vdW-DF2 missed our pass mark (0.2 eV and 25%, with differences under 50% off and 85% right in sign). Trends between faces are barely tested. No measured case had a halogen, a precursor or a large ligand, or was on Mo or a compound.", "In all 26 whole reactions that were checked against tabulated enthalpies (of metal halides, carbonyls and RuO₄), all four methods put the way from the gaseous precursor to the film too far uphill, by a mean 1.6 to 1.9 eV a molecule (47% to 57% of the mean size). Their spread doesn't show this error, and how it's shared among the steps is unknown.", "A random 75 early fragments were searched again, about three times as hard and from another seed. In rev-vdW-DF2 that found a state over 0.1 eV lower (3% of a mean formation energy) in 6 of them, by at most 0.8 eV. The larger ones among them had had about 50 to 65 starts on PET-MAD, where later ones have 112."], "first_starts_that_became_something_else_on_PET-MAD": {"Co(CO)2(NO)* + CO*": 17, "Co(CO)3* + NO*": 2}, "adsorption_energy_eV": {"reaction": "Co(CO)3(NO)(g) → Co(CO)3(NO)*", "rev-vdW-DF2": -2.38, "r²SCAN+rVV10": -2.78, "optB88-vdW": -2.38, "RPBE": -0.88, "range": "1.90 eV, 90% of their mean size (0.40 eV without RPBE)", "signs": "agree"}, "formation_energy_eV": {"reaction": "Co(solid) + 3 CH4(g) + 4 H2O(g) + NH3(g) → Co(CO)3(NO)* + 11.5 H2(g)", "rev-vdW-DF2": 6.22, "r²SCAN+rVV10": 7.27, "optB88-vdW": 5.86, "RPBE": 7.85, "range": "1.99 eV, 29% of their mean size (1.41 eV without RPBE)", "signs": "agree"}, "desorption": {"about": "Whole, by detailed balance with an ideal gas, assuming that every collision sticks with no barrier, on 15 sites a nm². It may react sooner. The adsorbate's atoms vibrate harmonically on a rigid slab, with imaginary modes and those under 50 cm⁻¹ raised to that, which understates the entropy of what is loosely bound.", "°C": [200, 300, 400], "rev-vdW-DF2_zero_point_change_on_adsorbing_eV": -0.03, "free_energy_of_adsorption_at_10_Pa_eV": {"rev-vdW-DF2": [-0.93, -0.62, -0.32], "r²SCAN+rVV10": [-1.33, -1.02, -0.72], "optB88-vdW": [-0.92, -0.62, -0.32], "RPBE": [0.57, 0.88, 1.18]}, "log10_rate_constant_per_s": {"rev-vdW-DF2": [-6.1, -1.7, 1.3], "r²SCAN+rVV10": [-10.4, -5.3, -1.7], "optB88-vdW": [-6.0, -1.7, 1.3], "RPBE": [9.9, 11.5, 12.5], "range": [20.3, 16.8, 14.2], "range_without_RPBE": [4.4, 3.6, 3.0]}}, "in_rev-vdW-DF2": {"bonded": "Co to 2 Co and 2 Si; C to 1 Co (×2); N to 2 Si", "bonds_to_the_slab_Å": {"Co1–Si(s)": [2.25, 2.41], "Co1–Co(s)": [2.55, 2.55], "C2–Co(s)": [1.89], "C4–Co(s)": [1.89], "N8–Si(s)": [1.8, 1.8]}, "own_bonds_Å": {"Co1–C2": 1.99, "C2–O3": 1.17, "Co1–C4": 1.99, "C4–O5": 1.17, "Co1–C6": 1.78, "C6–O7": 1.15, "N8–O9": 1.3}, "bader_charge_e": -1.84, "bader_charges_e": {"Co1": 0.41, "C2": 0.78, "O3": -1.08, "C4": 0.78, "O5": -1.08, "C6": 0.96, "O7": -1.1, "N8": -1.04, "O9": -0.47}, "work_function_eV": {"clean": 5.09, "with_it": 5.75}, "d_band_centre_of_the_bonded_atoms_when_clean_eV": -1.17, "largest_move_of_a_slab_atom_Å": 0.13, "wavenumbers_cm-1": "47 53 77 78 123 128 170 190 221 224 244 272 303 370 382 393 408 419 437 450 499 502 624 1094 1846 1861 2026", "poses_and_their_eV_above_it_on_the_structures_mesh": [["Co to 2 Co and 2 Si; C to 1 Co (×2); N to 2 Si", 0.0], ["Co to 1 Co and 2 Si; C to 1 Co; N to 1 Co and 1 Si; O to 1 Si", 0.16], ["Co to 2 Co and 2 Si; C to 1 Co; N to 1 Co and 1 Si; O to 1 Si", 0.24], ["Co to 1 Co and 2 Si; C to 1 Co; N to 1 Si; O to 1 Co and 1 Si", 0.37]], "structure_Å": "Co1 0.00 0.00 1.80; C2 0.97 -1.74 1.97; O3 1.40 -2.27 2.91; C4 -0.40 1.94 1.98; O5 -0.45 2.62 2.93; C6 -1.06 -0.41 3.16; O7 -1.78 -0.70 4.01; N8 2.52 0.92 1.13; O9 2.05 0.76 2.34; Co(s) 0.72 -1.76 0.10; Co(s) -0.57 1.81 0.10; Si(s) 1.33 0.48 -0.16; Si(s) -1.24 -0.44 -0.02; Si(s) 3.90 1.42 0.08"}, "notes_on_the_results": {"doubts": ["It has a ligand that touches its Co only by another atom than the usual N, which is 2.76 Å away.", "It is 0.16 eV higher in rev-vdW-DF2 in the lowest pose found with no bond past the usual limit."]}, "run_times": ["a search for a fragment's poses with the learned potential PET-MAD (99 atoms): 2,478 s on 16 vCPUs (Intel Xeon).", "relaxations with a learned potential, and not DFT (99 atoms): 20 s on one shared H100.", "rev-vdW-DF2 relaxation of a slab, 6 runs (90 to 99 atoms): 25 to 458 s each on 16 vCPUs (AMD EPYC, Intel Xeon).", "rev-vdW-DF2 single point on a slab, with a search for lower electronic states, 3 runs (90 to 99 atoms): 59 to 572 s each on 16 vCPUs (AMD EPYC, Intel Xeon).", "r²SCAN+rVV10 single point on a slab, with a search for lower electronic states, 2 runs (90 to 99 atoms): 132 to 189 s each on 16 vCPUs (AMD EPYC).", "optB88-vdW single point on a slab, with a search for lower electronic states, 2 runs (90 to 99 atoms): 73 to 154 s each on 16 vCPUs (Intel Xeon).", "RPBE single point on a slab, with a search for lower electronic states, 2 runs (90 to 99 atoms): 38 to 66 s each on 16 vCPUs (AMD EPYC).", "rev-vdW-DF2 force constants of an adsorbate by finite differences in the DFT code, 2 runs (99 atoms): 460 to 866 s each on 16 vCPUs (AMD EPYC, Intel Xeon)."]}